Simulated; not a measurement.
{"formula": "ThSi2", "space_group": "I4_1/amd", "property": "electric field gradients and quadrupole couplings", "method": {"name": "r²SCAN", "program": "dft", "known_error": "In our tests on 74 crystals, 83 quadrupole couplings of various elements lay typically 10% from the measured ones, and within 25% four times in five, though small ones can be far off."}, "notes": ["The gradients are for atoms at rest. Vzz is the tensor's principal value of largest size. A coupling is the size of eQVzz/h, for the isotope's tabulated quadrupole moment Q (Stone, IAEA, INDC(NDS)-0833, 2021).", "Spin–orbit coupling is left out, which can move the gradients at and beside Th. In our tests it moved some heavy elements' by next to nothing, and Bi's in Bi₂Se₃ by over half.", "We haven't compared a gradient at Th with measurement, so the known error doesn't cover it.", "The remaining notes are on the crystal's structure and ground state.", "A real form can lie above another if it is made at high pressure or temperature. DFT can also misrank two forms, as r²SCAN puts rutile above anatase, and hcp Co above bcc."], "caution": "Some of these results are doubtful; see the notes after them.", "structure": {"origin_choice": 2, "cell": {"a": 4.132, "c": 14.425}, "sites": [["Th", "4a", 0, 0.75, 0.125], ["Si", "8e", 0, 0.25, 0.2917]], "relaxed_in": "r²SCAN", "starting_structure": "a measured one from the Crystallography Open Database"}, "values": {"sites": {"Th": {"Vzz_1e21_V_per_m2": 7.37, "asymmetry": 0.0, "Vzz_axis": "along c", "isotope": "229Th", "quadrupole_coupling_size_MHz": 554, "highest_NQR_line_MHz": 166}, "Si": {"Vzz_1e21_V_per_m2": -3.16, "asymmetry": 0.07}}}, "ground_state": {"method": "r²SCAN", "program": "dft", "energy_above_hull_meV_per_atom": 14, "magnetic_order": "none"}, "notes_on_the_results": {"notes": ["At Si, a coarser mesh of k-points may change the gradient by up to a quarter, or by 0.04 × 10²¹ V/m² where it is small.", "The remaining notes are on the crystal's structure and ground state.", "The crystal lies 14 meV per atom above another structure of this formula, a measured one (COD 2310354) in space group P6/mmm."]}, "run_times": {"this_property": ["r²SCAN single point with electric field gradients (6 atoms, 3,200 k-points): 8 s on 16 vCPUs (AMD EPYC).", "r²SCAN single point with electric field gradients (6 atoms, 1,728 k-points): 15 s on 4 vCPUs (AMD EPYC).", "Together these used 3.1 vCPU-minutes."]}}